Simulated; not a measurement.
{"formula": "SrIr2Ge2", "space_group": "I4/mmm", "property": "electron–phonon coupling and superconductivity", "method": {"name": "Harmonic phonons and their coupling to the electrons by linear response in r²SCAN, without spin–orbit coupling, and then the isotropic Eliashberg equations, with an assumed μ* of 0.13, the conventional value (arXiv:cond-mat/9604124), which we take at the phonons' root mean square energy", "program": "dft", "known_error": "In our tests on 39 superconductors it gave 0.3 to 5.5 times the measured transition temperature, and typically 1.3 times, on 20 its λ was typically 1.5 times the value inferred from experiment, and a few metals that hardly superconduct, or don't, got transitions of up to 12 K."}, "notes": ["The mesh of phonons stands for a supercell 12 Å wide. The electrons' smearing of 0.4 eV, with which the phonons were calculated, can hide a weak charge-density wave. For the sums over the Fermi surface, the phonons and their coupling were interpolated onto a much denser mesh.", "Spin–orbit coupling is left out, which may matter with Ir.", "A transition temperature of zero means that none was found down to 0.1 K."], "values": {"electron_phonon_coupling_lambda": 0.23, "lambda_by_the_element_that_moves": {"Sr": 0.04, "Ir": 0.12, "Ge": 0.07}, "three_lowest_branches_share_of_lambda_percent": 45, "most_strongly_coupled_share_of_the_zone_that_gives_half_of_lambda_percent": 40, "superconducting_temperature_K": 0.0, "superconducting_temperature_at_other_mu_star_K": {"0.10": 0, "0.16": 0}, "superconducting_temperature_anisotropic_K": 0.0, "sommerfeld_coefficient_with_phonon_enhancement_mJ_per_K2_per_mol_of_formula_units": 3.4, "states_of_both_spins_at_fermi_level_per_eV_per_atom": 0.23, "plasma_energy_eV": 4.0, "root_mean_square_fermi_speed_1e6_m_per_s": 0.71, "coupling_weighted_logarithmic_mean_phonon_energy_meV": 14, "coupling_weighted_root_mean_square_phonon_energy_meV": 17, "lambda_times_mean_square_phonon_energy_meV2": 68, "phonon_energy_below_which_half_of_lambda_lies_meV": 13, "highest_phonon_energy_meV": 31}, "structure": {"cell": {"a": 4.2, "c": 10.794}, "sites": [["Sr", "2a", 0, 0, 0], ["Ir", "4d", 0, 0.5, 0.25], ["Ge", "4e", 0, 0, 0.3687]], "relaxed_in": "r²SCAN", "starting_structure": "a calculated one from the Materials Project"}, "ground_state": {"method": "r²SCAN", "program": "dft", "energy_above_hull_meV_per_atom": 0, "magnetic_order": "none"}, "notes_on_the_results": {"notes": ["With an eighth of the points on the mesh for the Fermi surface, λ comes out within 1%. The full mesh's density of states is within 3% of the converged one. The phonons' own mesh wasn't refined. At q = (0.5, 0, 0.5) in the reciprocal axes of the cell that is given, where a distortion would double the primitive cell, the phonons are merely interpolated, so an instability there could be missed."]}, "run_times": {"this_property": ["r²SCAN single point, 2 runs (5 atoms): 6 s (128 k-points) and 14 s (864 k-points) on 4 vCPUs (Intel Xeon).", "r²SCAN relaxation (5 atoms, 400 k-points, 3 steps): 10 s on 4 vCPUs (Intel Xeon).", "r²SCAN DFPT electron–phonon coupling with its ground state, Boltzmann resistivity and Eliashberg equations (5 atoms, 432 k-points, 16-point q-mesh, 8,192-point fine k- and q-mesh): 30 min on 16 vCPUs (AMD EPYC).", "Together these used 8.0 vCPU-hours."]}}